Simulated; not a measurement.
{"fragment": "Al(CH3CH(CH2)CH3)3", "formula": "AlC12H27", "covered_by": "F*, 18 in the cell, or 11.2 a nm²", "abbreviations": {"CH3CH(CH2)CH3": "isobutyl, C4H9"}, "face": "RuAl(100)", "about": "Part of a network of reactions for the thermal atomic layer deposition of RuAl on itself. The slab was cut from the crystal at rev-vdW-DF2's lattice (a = 2.993 Å), and is 8.8 Å thick, with its lowest 57% of atoms held and Al outermost. In rev-vdW-DF2 it had the lowest surface energy of 8 endings of 5 low-index faces that aren't polar, each in its smallest cell, at chemical potentials midway between those of the film's equilibria with its two neighbouring solids. In rev-vdW-DF2's tests of this slab with Cl, CO and an adatom, a finer k-mesh than the energies' moved an energy of adsorption by up to 0.02 eV (0.9%), a wider cell (where the site was the same) by 0.02 eV (0.9%), and more held layers by 0.02 eV (1.2%), where the percentages are of those energies' mean size.", "method": "Plane-wave PAW DFT in our DFT code. rev-vdW-DF2 made the structures and vibrations, from starts that learned potentials proposed, and r²SCAN+rVV10, optB88-vdW and RPBE are single points on those structures. optB88-vdW is close kin to rev-vdW-DF2, so their agreement shows little. RPBE has no dispersion, so it binds large fragments too weakly, to the slab and to each other. A star marks what is adsorbed. Energies are electronic, with no zero-point energy unless they say so. PET-MAD ran with D3 dispersion. The slab is Al72Ru54, with its lowest 72 atoms held, in a cell of 1.61 nm² by 30 Å, with a dipole correction. Its k-mesh is 2×2 shifted for structures and 3×3 for energies, which are extrapolated from a Gaussian smearing of 0.2 eV. Each energy had a search for lower electronic states. rev-vdW-DF2's also tested for a magnet, and the other methods have spin only where it found one. In a bond or a structure the slab's atoms are marked (s) and the layer's (l), and z is from the slab's highest atom under the layer alone. Atoms count as bonded within 1.22 times the sum of their covalent radii plus 0.1 Å, and hollows of different stacking aren't told apart. Wavenumbers are with the slab held still, so by the reduced mass the stretch of a bond to one of its atoms is too low, by up to about half where that atom is much the lighter. The layer is held still too, so the stretch of a heavy atom's bond to one of its light atoms can be several times too low. The layer's copies are spectators, and whatever the equation names is added to them. Every structure has that same count, which stay whole on the slab but are arranged anew, and its energy is taken against the layer alone, as its own search arranged it, which needn't be the lowest way. What is added can squeeze the spectators into the rest of a small cell, which can cost more than on a wide face at this coverage. Only a metal atom that is added, bare or in a complex, may bond to spectators, and not if one of its ligands is their like. Any other bond to one counts as another species, and so as another step. Whether such a layer would form, or last at a process's temperature, isn't tested here.", "the_layer_alone_in_rev-vdW-DF2": {"copies_by_their_bonds": {"F to 2 Al": 13, "F to 1 Al": 5}, "it_rebuilds_the_face": "It moves atoms of the slab by up to about 1.0 Å."}, "known_errors": ["Against 9 binding energies of H, O and small molecules on Ru, Rh and Ir, derived from measurements, the mean absolute error was 0.33 eV (29% of the mean size) in rev-vdW-DF2, 0.49 (43%) in r²SCAN+rVV10, 0.33 (29%) in optB88-vdW and 0.29 (25%) in RPBE. In rev-vdW-DF2, all of them were too strong. RPBE's error is mostly that of NH₃ and two alkanes, which it binds too weakly or not at all. In rev-vdW-DF2, 7 differences between them of over 0.2 eV (0.61 on average) were 25% off, and 100% had the right sign. So rev-vdW-DF2 missed our pass mark (0.2 eV and 25%, with differences under 50% off and 85% right in sign). Trends between faces are barely tested. No measured case had a halogen, a precursor or a large ligand, or was on Mo or a compound.", "In all 26 whole reactions that were checked against tabulated enthalpies (of metal halides, carbonyls and RuO₄), all four methods put the way from the gaseous precursor to the film too far uphill, by a mean 1.6 to 1.9 eV a molecule (47% to 57% of the mean size). Their spread doesn't show this error, and how it's shared among the steps is unknown.", "That check is of clean faces. Among spectators only two values were checked, water's binding among O on Ru and CO's barrier to burning among O on Rh (with 0.44 of a layer, against the measured 0.5), and the mean absolute error was 0.18 eV (20% of the mean size) in rev-vdW-DF2, 0.33 (37%) in r²SCAN+rVV10, 0.18 (21%) in optB88-vdW and 0.27 (30%) in RPBE. These are too few for a pass.", "A lower arrangement may exist. A fragment that is no step's reactant has seldom had such a start.", "Of 161 random states and tops on covered faces, a search twice as long from another seed found one lower by over 0.1 eV for 29 (18%), by 1.12 eV at most, and only a higher one for 25. It found one for 1 of the 2 that had none.", "In 14 random cases with no spin in the narrower cells, VASP's r²SCAN+rVV10 gave the saddles' heights over their two ends within 0.008 eV of this program's on average (1.0% of their mean size), and 0.04 eV at worst."], "search": "The learned potential PET-MAD relaxed 112 starts, and then 64 changes to the lowest. The starts brought the free molecule down onto the layer or into a hole in it, or took its poses from the clean face, so a lower form may lie behind a barrier. One more had DFT's state on the clean face, held while the spectators settled. Another learned potential relaxed the lowest again. DFT relaxed 7 of the proposed structures.", "reaction": "Al(CH3CH(CH2)CH3)3(g) → Al(CH3CH(CH2)CH3)3*", "its_energy_eV": {"covered": {"rev-vdW-DF2": -1.1, "r²SCAN+rVV10": -1.2, "optB88-vdW": -1.4, "RPBE": 0.44, "range": "1.84 eV, 178% of their mean size (0.30 eV without RPBE)", "signs": "differ, but only by RPBE's"}, "clean": {"rev-vdW-DF2": -1.69, "r²SCAN+rVV10": -1.83, "optB88-vdW": -1.78, "RPBE": 0.21}}, "in_rev-vdW-DF2": {"bonded": "it lies clear of the slab; Al to a spectator's F", "bonded_on_the_clean_face": "Al to 4 Al and 1 Ru; C to 1 Al (×2); H to 1 Al", "bonds_to_the_slab_Å": "none, and the nearest contact is 3.03 Å", "own_bonds_Å": {"Al1–C2": 2.22, "C2–C5": 1.5, "C5–C7": 1.53, "C5–C11": 1.56, "Al1–C15": 2.02, "C15–C18": 1.54, "C18–C20": 1.53, "C18–C24": 1.53, "Al1–C28": 1.98, "C28–C31": 1.53, "C31–C33": 1.52, "C31–C37": 1.53}, "bader_charge_e": 1.0, "bader_charges_e": {"Al1": 2.26, "C2": -0.39, "C5": 0.08, "C7": 0.03, "C11": 0.02, "C15": -0.61, "C18": 0.08, "C20": 0.02, "C24": 0.02, "C28": -0.68, "C31": 0.09, "C33": 0.04, "C37": 0.03}, "work_function_eV": {"the_layer_alone": 6.42, "with_it": 5.62}, "moment_of_the_cell_μB": 0.99, "wavenumbers_cm-1": "43 51 55 66 78 79 86 88 95 100 108 120 122 136 146 163 177 202 208 220 231 256 272 286 292 334 346 366 376 382 390 432 446 492 527 541 582 622 676 778 806 807 887 895 896 899 919 933 941 945 945 955 959 991 1000 1009 1026 1063 1113 1140 1160 1168 1172 1173 1181 1196 1234 1265 1294 1301 1317 1323 1338 1347 1353 1360 1364 1371 1385 1394 1397 1420 1425 1429 1434 1436 1439 1441 1447 1451 1454 1455 1462 2841 2867 2895 2907 2915 2920 2931 2936 2941 2943 2944 2966 2970 2981 2985 2993 3001 3008 3014 3015 3015 3024 3024 3025 3029 3041 3048", "to_the_nearest_spectators_Å": ["Al1–F(l) 1.90", "H6–F(l) 2.39", "H16–F(l) 2.53"], "structure_Å": "Al1 0.00 0.00 2.93; C2 0.12 2.15 3.50; H3 0.52 1.93 4.50; H4 0.91 2.26 2.73; C5 -0.98 3.16 3.47; H6 -1.52 3.12 2.51; C7 -1.98 3.04 4.62; H8 -2.55 2.10 4.57; H9 -1.46 3.07 5.59; H10 -2.69 3.87 4.59; C11 -0.29 4.56 3.53; H12 0.20 4.70 4.50; H13 0.45 4.69 2.74; H14 -1.06 5.34 3.40; C15 -1.99 -0.33 3.07; H16 -2.17 -0.82 2.10; H17 -2.53 0.62 3.07; C18 -2.49 -1.26 4.19; H19 -3.59 -1.30 4.05; C20 -1.97 -2.69 4.06; H21 -0.88 -2.74 4.21; H22 -2.44 -3.34 4.81; H23 -2.19 -3.11 3.06; C24 -2.25 -0.70 5.60; H25 -2.68 -1.38 6.36; H26 -1.18 -0.60 5.82; H27 -2.72 0.28 5.73; C28 1.36 -0.77 4.15; H29 1.81 0.09 4.68; H30 0.72 -1.27 4.91; C31 2.48 -1.72 3.73; H32 3.00 -2.06 4.64; C33 3.50 -1.00 2.86; H34 3.05 -0.68 1.90; H35 4.37 -1.63 2.63; H36 3.87 -0.08 3.34; C37 1.93 -2.97 3.04; H38 1.21 -3.51 3.68; H39 1.40 -2.70 2.11; H40 2.74 -3.67 2.77; F(l) 0.59 0.07 1.12; F(l) -0.16 3.16 0.55; F(l) -4.20 -1.08 0.61"}, "notes": ["Al(CH3CH(CH2)CH3)3* is bound differently on the clean face (Al to 4 Al and 1 Ru; C to 1 Al (×2); H to 1 Al), so the two faces' values are of unlike states."], "doubts": ["Some of these results are doubtful; see the notes after them."], "notes_on_the_results": {"doubts": ["Al(CH3CH(CH2)CH3)3*, with the layer, moves an atom of the slab by about 0.92 Å, so it doesn't simply lie on the face as that was cut.", "In rev-vdW-DF2 5 of 7 starts of Al(CH3CH(CH2)CH3)3* didn't stay as they were. The lowest of those became Al(CH3CH(CH2)CH3)2* + CH3CH(CH2)CH3*, 1.69 eV below the given state, which may be short-lived."]}, "run_times": ["a search for a fragment's layers with the learned potential PET-MAD (164 atoms): 4,022 s on 16 vCPUs (AMD EPYC).", "anneals by molecular dynamics, and relaxations with a learned potential, and not DFT (144 atoms): 42 s on one shared H100.", "relaxations with a learned potential, and not DFT, 2 runs (144 to 184 atoms): 1 to 2 s each on one shared H100.", "rev-vdW-DF2 relaxation of a slab in our DFT code, 13 runs (144 to 184 atoms): 113 to 2,815 s each on 16 vCPUs (AMD EPYC, Intel Xeon).", "rev-vdW-DF2 single point on a slab in our DFT code, with a search for lower electronic states, 4 runs (144 to 184 atoms): 46 to 1,020 s each on 16 vCPUs (AMD EPYC, Intel Xeon).", "a search for a fragment's poses with the learned potential PET-MAD (166 atoms): 1,411 s on 16 vCPUs (AMD EPYC).", "a search for a fragment's poses among spectators with the learned potential PET-MAD (184 atoms): 1,746 s on 16 vCPUs (AMD EPYC).", "a search for spectators' places around a held fragment with the learned potential PET-MAD (184 atoms): 581 s on 16 vCPUs (Intel Xeon).", "r²SCAN+rVV10 single point on a slab in our DFT code, with a search for lower electronic states (144 atoms): 855 s on 16 vCPUs (Intel Xeon).", "optB88-vdW single point on a slab in our DFT code, with a search for lower electronic states (144 atoms): 82 s on 16 vCPUs (AMD EPYC).", "RPBE single point on a slab in our DFT code, with a search for lower electronic states (144 atoms): 66 s on 16 vCPUs (AMD EPYC).", "rev-vdW-DF2 force constants of an adsorbate by finite differences in our DFT code, 7 runs (184 atoms): 1,315 to 3,531 s each on 16 vCPUs (AMD EPYC, Intel Xeon).", "rev-vdW-DF2 single point on a slab in our DFT code, with a search for lower electronic states (184 atoms): 318 s on 32 vCPUs (AMD EPYC).", "r²SCAN+rVV10 single point on a slab in our DFT code, with a search for lower electronic states (184 atoms): 1,824 s on 32 vCPUs (AMD EPYC).", "optB88-vdW single point on a slab in our DFT code, with a search for lower electronic states (184 atoms): 201 s on 32 vCPUs (AMD EPYC).", "RPBE single point on a slab in our DFT code, with a search for lower electronic states (184 atoms): 152 s on 32 vCPUs (AMD EPYC)."]}